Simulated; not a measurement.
{"formula": "Cu2WSe4", "space_group": "P-42m", "property": "dielectric response", "method": {"name": "r²SCAN perturbation theory for the field, and r²SCAN+rVV10 finite displacements for the vibrations, at 0 K", "program": "dft", "known_error": "In our tests against measurements, in r²SCAN, electronic permittivities over 5, in transition metals' compounds, were typically 16% too high (12 crystals), and static ones under 20 in those compounds were 13% off (10, mostly measured at room temperature)."}, "notes": ["In our tests on crystals that have gaps under 1.5 eV and no Pb or Bi, the electronic permittivity was up to 40% off.", "Our six compounds of Cu had electronic permittivities 15 to 38% too high.", "The indices and the reflectance, at normal incidence, hold well below the gap and above the vibrations, and the polarisability is by Clausius and Mossotti's relation. A single permittivity is a mean over directions, and the single index and the reflectance follow from the mean electronic permittivity. The principal indices are listed lowest first, and the birefringence is their spread.", "Tensors have x along a and y in the plane of a and b, and a Born tensor is that of the atom at its site's listed position, with a row for each direction of the field.", "The listed frequencies are harmonic, at Γ and transverse, with each degenerate set given once. Stability away from Γ wasn't calculated.", "The static permittivity is for a cell that keeps its shape, so it leaves out any part from a piezoelectric strain.", "The values leave out spin–orbit coupling.", "The remaining notes are on the crystal's structure and ground state.", "r²SCAN+rVV10 puts Cu's and Ag's filled d levels too high, so such a compound's gap is typically 0.6 to 1.1 eV too narrow, and can close."], "caution": "The crystal's structure or ground state is in some doubt; see the notes after the results.", "structure": {"cell": {"a": 5.511, "c": 5.514}, "sites": [["Cu", "2e", 0.5, 0, 0], ["W", "1a", 0, 0, 0], ["Se", "4n", 0.2433, 0.2433, 0.2559]], "relaxed_in": "r²SCAN+rVV10", "starting_structure": "a calculated one from the Alexandria database"}, "values": {"static_permittivity": 7.02, "electronic_permittivity": 6.64, "ionic_permittivity": 0.38, "refractive_index": 2.58, "principal_refractive_indices": [2.295, 2.706, 2.706], "birefringence": 0.411, "reflectance_below_the_gap": 0.194, "electronic_polarisability_Å3_per_formula_unit": 26.1, "static_permittivity_tensor": [[7.69, 0, 0], [0, 7.69, 0], [0, 0, 5.67]], "electronic_permittivity_tensor": [[7.32, 0, 0], [0, 7.32, 0], [0, 0, 5.27]], "born_charges_e": [{"site": "Cu", "mean": 0.08, "tensor": [[-0.27, 0, 0], [0, 0.32, 0], [0, 0, 0.21]]}, {"site": "W", "mean": 1.66, "tensor": [[2.1, 0, 0], [0, 2.1, 0], [0, 0, 0.78]]}, {"site": "Se", "mean": -0.46, "tensor": [[-0.54, -0.49, -0.88], [-0.49, -0.54, -0.88], [-0.53, -0.53, -0.3]]}], "infrared_active_frequencies_cm-1": [76, 88, 146, 164, 176, 204, 304, 306], "permittivity_that_each_adds": [0.03, 0.1, 0.03, 0.0, 0.0, 0.0, 0.19, 0.03], "other_optical_frequencies_cm-1": [77, 141, 185, 196, 272], "highest_polar_longitudinal_frequency_cm-1": 309}, "ground_state": {"method": "r²SCAN+rVV10", "program": "dft", "energy_above_hull_meV_per_atom": 14, "magnetic_order": "none"}, "notes_on_the_results": {"notes": ["Of the 0.38 that the ions add to the mean permittivity, 0.19 comes from the vibration at 304 cm⁻¹ (kinetic energy 56% Se and 36% W) and 0.10 from that at 88 cm⁻¹ (61% Se and 30% W). The polar vibrations' mean frequency, weighted by what each adds and taken over inverse squares, is 132 cm⁻¹.", "The lowest optical vibration's kinetic energy is 66% Se and 32% Cu, and the highest one's 61% Se and 33% W.", "The remaining notes are on the crystal's structure and ground state.", "Another structure of this formula, one from the Materials Project in space group I-42m, lies 8 meV per atom below the crystal."]}, "run_times": {"this_property": ["r²SCAN+rVV10 finite-difference Γ-point phonons with their ground state (7 atoms, 5×5×5 k-mesh): 28 s on 16 vCPUs (AMD EPYC).", "r²SCAN DFPT permittivity and Born charges with their ground state (7 atoms, 5×5×5 k-mesh, further k-points of its own for the field's response): 28 s on 16 vCPUs (Intel Xeon).", "Together these used 15 vCPU-minutes."]}}